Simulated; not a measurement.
{"formula": "CdZnTe2", "space_group": "P-4m2", "property": "vacancy", "of": {"defect": "Zn vacancy", "charge": 0}, "method": {"name": "r²SCAN+rVV10 supercell, relaxed in a fixed cell", "program": "dft", "known_error": "In 25 pure metals the vacancy's energy was 0.3 eV from the measured one on average and up to 1.1 eV off, and five vacancies other than O's in compounds with a gap were 0.2 to 1.1 eV too low; no alloy or metallic compound was checked, and of magnetic compounds only two oxides, whose O vacancies were 0.3 and 0.9 eV too high."}, "notes": ["It is in a supercell of 64 atoms that repeats every 12.7 Å.", "In the compound the chemical potential of Zn is at most its element's, and wherever it is lower, the vacancy costs less by as much.", "A hybrid might put the form with bonded anions lowest, since a functional without exact exchange favours holes that are spread out. HSE with 34.5% exact exchange and spin–orbit coupling puts the Te–Te pair of CdTe's Cd vacancy 0.52 eV under the tetrahedral form (Kavanagh et al., arXiv:2103.00984).", "This functional tends to spread holes that may really be localised, with a distortion and a deep level, and no starting structure was made to localise a single one.", "Only the neutral defect was calculated, though in a crystal with a gap a charged one may cost less.", "The values leave out spin–orbit coupling.", "The remaining notes are on the crystal's structure and ground state.", "The gap in r²SCAN+rVV10 is typically 20 to 30% too narrow, by our tests.", "With spin–orbit coupling a gap in r²SCAN+rVV10 is usually too narrow, so it needn't be nearer the real one than the gap without."], "caution": "Some of these results are doubtful; see the notes after them.", "values": {"formation_energy_with_its_atom_put_in_its_element_eV": 2.54, "the_same_with_no_atom_moved_eV": 2.83, "element_as": "hcp Zn (space group P6_3/mmc)", "change_of_net_moment_muB": 0.0}, "structure": {"cell": {"a": 4.436, "c": 6.346}, "sites": [["Cd", "1a", 0, 0, 0], ["Zn", "1c", 0.5, 0.5, 0.5], ["Te", "2g", 0, 0.5, 0.2705]], "relaxed_in": "r²SCAN+rVV10", "starting_structure": "an ordered model of a disordered alloy, made by putting other elements into a structure from the Materials Project or the Crystallography Open Database and relaxing it with the learned potential PET-OMat"}, "ground_state": {"method": "r²SCAN+rVV10", "program": "dft", "energy_above_hull_meV_per_atom": 12, "magnetic_order": "none"}, "notes_on_the_results": {"notes": ["Relaxing moves the nearest atoms: 4 Te by 0.18 Å inwards.", "The crystal's gap in r²SCAN+rVV10 is 1.38 eV, and the vacancy leaves 2.0 holes in the valence band or near it. Electrons or holes crowd the band of so small a cell, and an estimate of that, 0.13 eV, has been taken off the energy. Even so, the vacancy's energy can lie 0.5 eV from a lone one's.", "A learned potential (PET-OMat) gave DFT its first guess, and found no other low minimum by pushing the atoms around this vacancy. Two further starting structures for DFT had a new bond between two of the vacancy's anions. Those gave no clearly lower form. Also relaxed: the same site from a starting structure with bonded anions, 0.47 eV higher (its largest move is Te's 0.81 Å and its shortest new contact is Te–Te at 2.83 Å).", "The remaining notes are on the crystal's structure and ground state.", "Another structure of this formula, one from the Materials Project in space group I-42d, lies 8 meV per atom below the crystal."]}, "run_times": {"this_property": ["The learned potential PET-OMat, relaxations of a supercell with a vacancy (63 atoms, 1 defect position): 36 s on 16 vCPUs (AMD EPYC).", "r²SCAN+rVV10 relaxation in a fixed cell, 4 runs (4 k-points): from 38 s (64 atoms, 4 steps) to 84 s (63 atoms, 8 steps) on 16 vCPUs (AMD EPYC), summing to 4.0 min.", "r²SCAN+rVV10 single point, 8 runs (63 atoms): from 38 s (4 k-points) to 1.9 min (4 k-points, spin-polarised) on 16 vCPUs (AMD EPYC), summing to 10 min.", "r²SCAN+rVV10 single point, 2 runs (4 atoms): 6 s (64 k-points) and 11 s (432 k-points) on 4 vCPUs (AMD EPYC).", "Together these used 4.0 vCPU-hours.", "Its runs, timed or not, include those on the perfect crystal, but not any shared ones behind its element's energy."]}}